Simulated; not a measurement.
{"formula": "Ba4As2O", "space_group": "I4mm", "property": "spin–orbit splittings at the band edges", "method": {"name": "r²SCAN with spin–orbit coupling", "program": "dft", "known_error": "In our tests on 11 semiconductors with no atom heavier than tellurium, r²SCAN's split-off energies were typically 5% under the measured ones (in Carrier and Wei, arXiv:cond-mat/0403409), while its gaps are usually too narrow, and its spin splittings have had only one test against measurement (Sakano et al., arXiv:1205.3005)."}, "notes": ["The bands, and so the gap, were made self-consistent with spin–orbit coupling, with no atom moved.", "Coordinates of k are in the reciprocal axes of the conventional cell."], "caution": "The crystal's structure or ground state is in some doubt; see the notes after the results.", "structure": {"cell": {"a": 5.103, "c": 17.462}, "sites": [["Ba", "2a", 0, 0, 0], ["Ba", "2a", 0, 0, 0.354], ["Ba", "4b", 0, 0.5, 0.1724], ["As", "2a", 0, 0, 0.5366], ["As", "2a", 0, 0, 0.8075], ["O", "2a", 0, 0, 0.1531]], "relaxed_in": "r²SCAN+rVV10", "starting_structure": "a guess, made by putting other elements into another crystal's structure, and relaxing or resizing it with learned potentials"}, "values": {"r²SCAN_gap_without_the_coupling_eV": 0.97, "r²SCAN_gap_with_the_coupling_eV": 0.88, "valence_top_at": "zone-boundary point k = (0, 0, 1)", "conduction_bottom_at": "zone-boundary point k = (0, 0, 1)", "valence_spin_splitting_meV": 0, "valence_spin_splitting_coefficient_α_eV_Å": "under 0.05", "conduction_spin_splitting_meV": 0, "conduction_spin_splitting_coefficient_α_eV_Å": "under 0.05"}, "ground_state": {"method": "r²SCAN+rVV10", "program": "dft", "energy_above_hull_meV_per_atom": 0, "magnetic_order": "none"}, "notes_on_the_results": {"notes": ["Without the coupling, neither edge is a threefold level that lies clear of the other bands, so no split-off energy is given.", "Spins at the valence edge: the band's two branches lie within 1 meV of each other. Near the zone-boundary point k = (0, 0, 1) they have no splitting that is linear in k, or one with a coefficient under 0.05 eV Å.", "Spins at the conduction edge: the band's two branches lie within 1 meV of each other. Near the zone-boundary point k = (0, 0, 1) they have no splitting that is linear in k, or one with a coefficient under 0.05 eV Å.", "The remaining notes are on the crystal's structure and ground state.", "At its size, the gap in r²SCAN+rVV10 is typically 20 to 40% too narrow, by our tests, and can be under half the real one."]}, "run_times": {"this_property": ["r²SCAN single point, 2 runs (7 atoms): 11 s (75 k-points) and 16 s (200 k-points) on 4 vCPUs (AMD EPYC).", "r²SCAN single point with band energies, 2 runs (7 atoms, 100 k-points): 10 s (bands at 3 k-points) and 24 s (bands at 60 k-points) on 4 vCPUs (AMD EPYC).", "r²SCAN+SOC single point with band energies (7 atoms, 64 k-points, with a search for the band edges over many further k-points): 44 s on 16 vCPUs (Intel Xeon).", "Together these used 16 vCPU-minutes."]}}